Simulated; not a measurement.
{"formula": "RbTlSnCl4", "space_group": "I4mm", "property": "relaxed structure and formation energy", "method": {"name": "r²SCAN+rVV10", "program": "our DFT code"}, "notes": ["A learned potential took the relaxation's first steps, and DFT finished it. No distortion of lower symmetry was looked for, except any that an order of spins or orbitals brings, so the crystal may be unstable against one.", "The values with spin–orbit coupling rest on a further run, with no atom moved. All the others leave it out. In our tests on six compounds, our DFT code and VASP differed by 0.01 eV per atom on average in the coupling's effect on the formation energy.", "The hull is built from a list of measured and predicted phases of these elements, in the same method. Most of those were relaxed by a learned potential and then loosely by DFT, which in a few left the potential's cell as it was.", "Without spin–orbit coupling, which lowers free atoms of Tl, Pb, Bi and Po, the cohesive energy is too high.", "A label such as Cl1 counts that element's sites, in the structure's order.", "The formation energy is relative to bcc Rb, hcp Tl, grey Sn and Cl₂ molecules.", "Our list of phases has no other structure of this formula, so none was compared.", "Without spin–orbit coupling, the gap in r²SCAN+rVV10 of a halide of Tl or Pb is typically about 10% too narrow.", "With spin–orbit coupling a gap in r²SCAN+rVV10 is usually too narrow, so it needn't be nearer the real one than the gap without."], "values": {"formation_energy_eV_per_atom": -1.464, "energy_above_hull_meV_per_atom": 91, "cohesive_energy_eV_per_atom": 3.16, "band_gap_eV": 1.62, "gap_is_direct": true, "least_direct_gap_eV": 1.62, "density_g_per_cm3": 3.81, "volume_Å3_per_atom": 34.24, "magnetic_order": "none", "formation_energy_with_spin_orbit_eV_per_atom": -1.433, "band_gap_with_spin_orbit_eV": 1.41, "least_direct_gap_with_spin_orbit_eV": 1.41, "dimensions_of_bonding": 3, "is_polar": true, "nearest_neighbours_Å": {"Sn–Cl": 2.66, "Tl–Cl": 2.87, "Rb–Cl": 3.17}, "neighbours": {"Rb": "9 Cl (1 at 3.17, 4 at 3.50 and 4 at 3.93 Å)", "Tl": "1 Cl at 2.87 Å [4 more Cl at 3.54 Å]", "Sn": "6 Cl (1 at 2.66, 4 at 2.73 and 1 at 2.95 Å) [SnCl₆ octahedron, uneven bonds]", "Cl1": "1 Tl at 2.87 Å, 1 Sn at 2.95 Å (Tl–Cl–Sn 180°) and 4 Rb at 3.93 Å", "Cl2": "1 Sn at 2.66 Å and 1 Rb at 3.17 Å", "Cl3": "2 Sn at 2.73 Å (179° apart) and 2 Rb at 3.50 Å"}, "lowest_mixture_of_other_formulas": [{"formula": "RbSnCl3", "space_group": "P2_1/c", "share_of_atoms": 0.714, "formation_energy_eV_per_atom": -1.691, "structure_is_by_analogy": true}, {"formula": "TlCl", "space_group": "Pm-3m", "share_of_atoms": 0.286, "formation_energy_eV_per_atom": -1.214, "structure_is_from": "the Materials Project"}], "energy_above_that_mixture_meV_per_atom": 91}, "structure": {"cell": {"a": 5.461, "c": 16.071}, "sites": [["Rb", "2a", 0, 0, 0], ["Tl", "2a", 0, 0, 0.276], ["Sn", "2a", 0, 0, 0.6376], ["Cl", "2a", 0, 0, 0.4544], ["Cl", "2a", 0, 0, 0.803], ["Cl", "4b", 0, 0.5, 0.1362]], "relaxed_in": "r²SCAN+rVV10", "before_relaxation": {"source": "a calculated one from the Alexandria database", "space_group": "I4mm", "cell": {"a": 5.585, "c": 16.388}, "sites": [["Rb", "2a", 0, 0, 0], ["Tl", "2a", 0, 0, 0.2814], ["Sn", "2a", 0, 0, 0.6389], ["Cl", "2a", 0, 0, 0.4574], ["Cl", "2a", 0, 0, 0.8034], ["Cl", "4b", 0, 0.5, 0.1354]]}}, "notes_on_the_results": {"notes": ["Through its 6 Cl, Sn shares corners with 4 Sn (Sn–Cl–Sn 179°). That count leaves out Rb and Tl.", "No moments survive from a start with parallel spins.", "The band gap is direct, at the zone-boundary point k = (0.5, 0.5, 0.5). The conduction bands are as low at the zone-boundary point k = (0.5, 0.5, 0), to within 0.01 eV. Here k is in the reciprocal axes of the conventional cell."], "on_the_method": {"known_error": "On compounds with a large volume per atom in our tests, it missed measured formation enthalpies by 0.06 eV per atom and volumes by 1.7% on average. Its competing phases and elements may have used any of our builds. Put on one zero, their energies agreed within 0.13 meV per atom in nine of ten, but about one magnetic run in fifty ended in another state."}}, "run_times": {"relaxation_and_ground_state": ["The learned potential PET-MAD, first guess at the structure, which DFT may not use (7 atoms): 12 s on 4 vCPUs (AMD EPYC).", "Our DFT code, r²SCAN+rVV10 single point, 2 runs (7 atoms, 32 k-points): 11 s and 13 s (spin-polarised) on 4 vCPUs (Intel Xeon).", "Our DFT code, r²SCAN+rVV10 relaxation (7 atoms, 32 k-points, 8 steps): 25 s on 4 vCPUs (Intel Xeon).", "Our DFT code, r²SCAN+rVV10 relaxation (7 atoms, 147 k-points, 6 steps): 11 s on 16 vCPUs (Intel Xeon).", "Our DFT code, r²SCAN+rVV10 single point with band energies, 5 runs (7 atoms, 36 k-points): from 7 s (bands at 6 k-points) to 19 s (bands at 52 k-points) on 4 vCPUs (Intel Xeon), summing to 56 s.", "Our DFT code, r²SCAN+rVV10+SOC single point with band energies, 2 runs (7 atoms, 32 k-points): 9 s (bands at 10 k-points) and 13 s (with a search for the band edges over many further k-points) on 16 vCPUs (Intel Xeon).", "Together these used 17 vCPU-minutes."]}}